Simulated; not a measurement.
{"formula": "Mg4NiAg3", "space_group": "P4/mmm", "property": "plasma frequency and Fermi velocity", "method": {"name": "r²SCAN", "program": "The DFT code and BoltzTraP2 26.3.1", "known_error": "In our tests on 28 metals, its plasma frequencies missed the measured ones by 13% in the median and were mostly too high, most of all in the magnets Fe and FeSn, at 1.7 and 2.6 times the measured."}, "notes": ["BoltzTraP2 interpolated the bands from 2436 irreducible k-points. The sums over the Fermi surface are at 300 K, without spin–orbit coupling. The plasma frequency is Drude's, unscreened. All electrons are taken to have one mean free path λ, which isn't calculated. Correlations that make electrons heavier are left out."], "structure": {"cell": {"a": 3.186, "c": 13.348}, "sites": [["Mg", "2g", 0, 0, 0.1072], ["Mg", "2g", 0, 0, 0.3688], ["Ni", "1c", 0.5, 0.5, 0], ["Ag", "1d", 0.5, 0.5, 0.5], ["Ag", "2h", 0.5, 0.5, 0.2364]], "relaxed_in": "r²SCAN", "starting_structure": "a calculated one from the Alexandria database"}, "values": {"plasma_frequency_eV": 7.1, "rms_fermi_velocity_1e5_m_per_s": 9.55, "resistivity_times_mean_free_path_1e-16_ohm_m2": 9.79, "lowest_plasma_frequency_eV": 6.56, "highest_plasma_frequency_eV": 7.35, "resistivity_times_mean_free_path_along_best_axis_1e-16_ohm_m2": 9.13, "resistivity_times_mean_free_path_along_worst_axis_1e-16_ohm_m2": 11.5}, "ground_state": {"method": "r²SCAN", "program": "dft", "energy_above_hull_meV_per_atom": 29, "magnetic_order": "none"}, "notes_on_the_results": {"notes": ["The plasma frequency is 7.35 eV in the ab plane and 6.56 along c, with a root mean square of 7.10. On their own k-mesh, these sums have 0.36 states per eV and atom at the Fermi level.", "The resistivity times λ is 9.13 × 10⁻¹⁶ Ω m² in the ab plane and 11.5 along c, with a harmonic mean of 9.79."]}, "run_times": {"this_property": ["r²SCAN single point with band energies, 2 runs (8 atoms, 324 k-points): 16 s (bands at 72 k-points) and 16 s (bands at 162 k-points) on 4 vCPUs (AMD EPYC).", "r²SCAN single point with band energies, 8 runs (8 atoms, 324 k-points): from 9 s (bands at 320 k-points) to 20 s (bands at 960 k-points) on 16 vCPUs (AMD EPYC), summing to 1.7 min.", "BoltzTraP2, band interpolation and Boltzmann transport, 5 runs (8 atoms): from 16 s (7 bands, 162 irreducible k-points) to 84 s (7 bands, 2,436 irreducible k-points) on 4 vCPUs (AMD EPYC), summing to 2.7 min.", "Together these used 40 vCPU-minutes."]}}